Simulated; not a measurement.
{"formula": "Y2Si(PO4)2(P2O7)", "space_group": "P2_12_12", "property": "Raman spectrum", "method": {"name": "harmonic modes at Γ, from force constants, Born charges and Raman tensors by perturbation theory in r²SCAN, with Placzek's formula for a powder's areas at 532 nm and 300 K, off resonance", "program": "The DFT code, with our own scripts for the modes, their symmetries and their areas", "known_error": "In our tests on 40 insulators, half of 110 measured Raman lines were met within 1.4%, and nine in ten within 7%; the line of largest area was the one that is measured strongest in 8 of 10 crystals (whose spectra we took from memory), and no efficiency was set against a measured one."}, "notes": ["Strongest means of largest area. Widths aren't calculated, and a narrow line may stand taller.", "Only a few kinds of bond are examined in naming a mode's motion, so it may also stretch others.", "Stability away from Γ wasn't calculated.", "The remaining notes are on the crystal's structure and ground state.", "The gap in r²SCAN is typically 20 to 30% too narrow, by our tests."], "caution": "Some of these results are doubtful; see the notes after them.", "structure": {"cell": {"a": 7.008, "b": 16.356, "c": 5.461}, "sites": [["Y", "4c", 0.0938, 0.2837, 0.1324], ["Si", "2a", 0, 0, 0.5374], ["P", "4c", 0.088, 0.1692, 0.686], ["P", "4c", 0.1349, 0.4273, 0.6507], ["O", "2b", 0, 0.5, 0.5707], ["O", "4c", 0.0717, 0.0726, 0.7176], ["O", "4c", 0.0773, 0.7922, 0.8308], ["O", "4c", 0.0871, 0.1856, 0.4153], ["O", "4c", 0.093, 0.3981, 0.9033], ["O", "4c", 0.1226, 0.3656, 0.4512], ["O", "4c", 0.1645, 0.97, 0.3504], ["O", "4c", 0.2354, 0.6986, 0.1749]], "relaxed_in": "r²SCAN", "starting_structure": "a calculated one from the Materials Project"}, "values": {"lines_allowed_by_symmetry": 129, "strongest_line_cm-1": 644, "strongest_line_percent_of_area": 10, "strongest_line_efficiency_1e-9_per_cm_per_sr": 15, "total_efficiency_1e-9_per_cm_per_sr": 150, "lines": [{"frequency_cm-1": 21, "symmetry": "B2", "area_percent_of_strongest": null, "kinetic_energy_and_motion": "O 70%"}, {"frequency_cm-1": 25, "symmetry": "B3", "area_percent_of_strongest": null, "kinetic_energy_and_motion": "O 74%"}, {"frequency_cm-1": 62, "symmetry": "A", "area_percent_of_strongest": 3, "kinetic_energy_and_motion": "Y 48%, O 36%, P 16%"}, {"frequency_cm-1": 70, "symmetry": "B2", "area_percent_of_strongest": 4, "kinetic_energy_and_motion": "O 57%, P 30%"}, {"frequency_cm-1": 76, "symmetry": "B3", "area_percent_of_strongest": 10, "kinetic_energy_and_motion": "O 66%, P 17%"}, {"frequency_cm-1": 79, "symmetry": "A", "area_percent_of_strongest": 5, "kinetic_energy_and_motion": "O 68%, Y 19%"}, {"frequency_cm-1": 86, "symmetry": "B2", "area_percent_of_strongest": "<1", "kinetic_energy_and_motion": "O 80%"}, {"frequency_cm-1": 90, "symmetry": "B3", "area_percent_of_strongest": "<1", "kinetic_energy_and_motion": "O 78%"}, {"frequency_cm-1": 92, "symmetry": "B2", "area_percent_of_strongest": 9, "kinetic_energy_and_motion": "O 81%"}, {"frequency_cm-1": 94, "symmetry": "B1", "area_percent_of_strongest": 5, "kinetic_energy_and_motion": "O 85%"}, {"frequency_cm-1": 100, "symmetry": "B1", "area_percent_of_strongest": 7, "kinetic_energy_and_motion": "O 79%"}, {"frequency_cm-1": 103, "symmetry": "B2", "area_percent_of_strongest": "<1", "kinetic_energy_and_motion": "O 82%"}, {"frequency_cm-1": 103, "symmetry": "A", "area_percent_of_strongest": 24, "kinetic_energy_and_motion": "O 58%, Y 24%"}, {"frequency_cm-1": 104, "symmetry": "B3", "area_percent_of_strongest": 4, "kinetic_energy_and_motion": "O 53%, Y 30%, P 17%"}, {"frequency_cm-1": 112, "symmetry": "A", "area_percent_of_strongest": 3, "kinetic_energy_and_motion": "O 66%, Y 16%"}, {"frequency_cm-1": 113, "symmetry": "B1", "area_percent_of_strongest": 1, "kinetic_energy_and_motion": "O 77%, Y 16%"}, {"frequency_cm-1": 122, "symmetry": "B3", "area_percent_of_strongest": "<1", "kinetic_energy_and_motion": "O 66%, P 18%"}, {"frequency_cm-1": 130, "symmetry": "A", "area_percent_of_strongest": 21, "kinetic_energy_and_motion": "O 72%, Y 17%"}, {"frequency_cm-1": 133, "symmetry": "B3", "area_percent_of_strongest": "<1", "kinetic_energy_and_motion": "O 55%, Y 28%"}, {"frequency_cm-1": 136, "symmetry": "B2", "area_percent_of_strongest": 2, "kinetic_energy_and_motion": "O 71%, P 20%"}, {"frequency_cm-1": 147, "symmetry": "B1", "area_percent_of_strongest": 4, "kinetic_energy_and_motion": "O 70%"}, {"frequency_cm-1": 153, "symmetry": "B1", "area_percent_of_strongest": 3, "kinetic_energy_and_motion": "Y 42%, O 41%, P 15%"}, {"frequency_cm-1": 159, "symmetry": "A", "area_percent_of_strongest": 5, "kinetic_energy_and_motion": "O 61%, P 18%"}, {"frequency_cm-1": 170, "symmetry": "B3", "area_percent_of_strongest": "<1", "kinetic_energy_and_motion": "O 80%, Y 16%"}, {"frequency_cm-1": 173, "symmetry": "A", "area_percent_of_strongest": "<1", "kinetic_energy_and_motion": "O 78%, Y 18%"}, {"frequency_cm-1": 176, "symmetry": "B1", "area_percent_of_strongest": 2, "kinetic_energy_and_motion": "O 72%, P 16%"}, {"frequency_cm-1": 183, "symmetry": "B2", "area_percent_of_strongest": 5, "kinetic_energy_and_motion": "Y 65%, O 28%"}, {"frequency_cm-1": 188, "symmetry": "B1", "area_percent_of_strongest": 2, "kinetic_energy_and_motion": "O 62%, Y 31%"}, {"frequency_cm-1": 192, "symmetry": "A", "area_percent_of_strongest": 29, "kinetic_energy_and_motion": "O 68%, Y 26%"}, {"frequency_cm-1": 194, "symmetry": "B3", "area_percent_of_strongest": "<1", "kinetic_energy_and_motion": "Y 56%, O 39%"}, {"frequency_cm-1": 206, "symmetry": "A", "area_percent_of_strongest": 11, "kinetic_energy_and_motion": "Y 47%, O 46%"}, {"frequency_cm-1": 207, "symmetry": "B3", "area_percent_of_strongest": "<1", "kinetic_energy_and_motion": "O 63%, P 23%"}, {"frequency_cm-1": 212, "symmetry": "B2", "area_percent_of_strongest": "<1", "kinetic_energy_and_motion": "O 61%, Y 31%"}, {"frequency_cm-1": 223, "symmetry": "B2", "area_percent_of_strongest": "<1", "kinetic_energy_and_motion": "O 56%, P 23%, Y 21%"}, {"frequency_cm-1": 227, "symmetry": "B1", "area_percent_of_strongest": 3, "kinetic_energy_and_motion": "Y 48%, O 42%"}, {"frequency_cm-1": 234, "symmetry": "A", "area_percent_of_strongest": 21, "kinetic_energy_and_motion": "O 64%, Y 25%"}, {"frequency_cm-1": 237, "symmetry": "B3", "area_percent_of_strongest": 7, "kinetic_energy_and_motion": "O 71%, Y 20%"}, {"frequency_cm-1": 238, "symmetry": "B2", "area_percent_of_strongest": 23, "kinetic_energy_and_motion": "O 72%"}, {"frequency_cm-1": 239, "symmetry": "B1", "area_percent_of_strongest": 6, "kinetic_energy_and_motion": "O 51%, Y 40%"}, {"frequency_cm-1": 245, "symmetry": "B3", "area_percent_of_strongest": 1, "kinetic_energy_and_motion": "O 57%, Y 32%"}, {"frequency_cm-1": 256, "symmetry": "B2", "area_percent_of_strongest": 3, "kinetic_energy_and_motion": "Y 51%, O 41%"}, {"frequency_cm-1": 263, "symmetry": "A", "area_percent_of_strongest": 7, "kinetic_energy_and_motion": "O 74%"}, {"frequency_cm-1": 265, "symmetry": "B1", "area_percent_of_strongest": 3, "kinetic_energy_and_motion": "O 88%"}, {"frequency_cm-1": 276, "symmetry": "B2", "area_percent_of_strongest": 3, "kinetic_energy_and_motion": "O 82%"}, {"frequency_cm-1": 278, "symmetry": "B3", "area_percent_of_strongest": 3, "kinetic_energy_and_motion": "O 78%, Y 15%"}, {"frequency_cm-1": 284, "symmetry": "A", "area_percent_of_strongest": 11, "kinetic_energy_and_motion": "O 69%, Y 17%"}, {"frequency_cm-1": 299, "symmetry": "B2", "area_percent_of_strongest": 4, "kinetic_energy_and_motion": "O 71%"}, {"frequency_cm-1": 303, "symmetry": "B1", "area_percent_of_strongest": "<1", "kinetic_energy_and_motion": "O 70%, Y 15%"}, {"frequency_cm-1": 317, "symmetry": "B3", "area_percent_of_strongest": 14, "kinetic_energy_and_motion": "O 69%, P 16%"}, {"frequency_cm-1": 322, "symmetry": "A", "area_percent_of_strongest": 10, "kinetic_energy_and_motion": "O 85%"}, {"frequency_cm-1": 325, "symmetry": "B1", "area_percent_of_strongest": "<1", "kinetic_energy_and_motion": "O 72%"}, {"frequency_cm-1": 331, "symmetry": "A", "area_percent_of_strongest": "<1", "kinetic_energy_and_motion": "O 92%"}, {"frequency_cm-1": 335, "symmetry": "B3", "area_percent_of_strongest": 3, "kinetic_energy_and_motion": "O 92%"}, {"frequency_cm-1": 337, "symmetry": "B1", "area_percent_of_strongest": 1, "kinetic_energy_and_motion": "O 89%"}, {"frequency_cm-1": 342, "symmetry": "B2", "area_percent_of_strongest": 5, "kinetic_energy_and_motion": "O 88%"}, {"frequency_cm-1": 358, "symmetry": "A", "area_percent_of_strongest": 12, "kinetic_energy_and_motion": "O 84%"}, {"frequency_cm-1": 367, "symmetry": "B1", "area_percent_of_strongest": 1, "kinetic_energy_and_motion": "O 79%"}, {"frequency_cm-1": 378, "symmetry": "A", "area_percent_of_strongest": "<1", "kinetic_energy_and_motion": "O 93%"}, {"frequency_cm-1": 381, "symmetry": "B1", "area_percent_of_strongest": 2, "kinetic_energy_and_motion": "O 93%"}, {"frequency_cm-1": 385, "symmetry": "B3", "area_percent_of_strongest": 5, "kinetic_energy_and_motion": "O 79%"}, {"frequency_cm-1": 385, "symmetry": "B2", "area_percent_of_strongest": 4, "kinetic_energy_and_motion": "O 82%"}, {"frequency_cm-1": 408, "symmetry": "B3", "area_percent_of_strongest": "<1", "kinetic_energy_and_motion": "O 95%"}, {"frequency_cm-1": 410, "symmetry": "B2", "area_percent_of_strongest": 1, "kinetic_energy_and_motion": "O 95%"}, {"frequency_cm-1": 413, "symmetry": "A", "area_percent_of_strongest": 19, "kinetic_energy_and_motion": "O 81%"}, {"frequency_cm-1": 415, "symmetry": "B1", "area_percent_of_strongest": "<1", "kinetic_energy_and_motion": "O 81%"}, {"frequency_cm-1": 449, "symmetry": "B2", "area_percent_of_strongest": "<1", "kinetic_energy_and_motion": "O 66%, P 19%"}, {"frequency_cm-1": 450, "symmetry": "B3", "area_percent_of_strongest": "<1", "kinetic_energy_and_motion": "O 66%, P 19%"}, {"frequency_cm-1": 462, "symmetry": "B3", "area_percent_of_strongest": 5, "kinetic_energy_and_motion": "O 59%, Si 24%, P 17%"}, {"frequency_cm-1": 465, "symmetry": "B2", "area_percent_of_strongest": 1, "kinetic_energy_and_motion": "O 69%, Si 16%, P 15%"}, {"frequency_cm-1": 475, "symmetry": "A", "area_percent_of_strongest": 18, "kinetic_energy_and_motion": "O 75%, P 19%"}, {"frequency_cm-1": 475, "symmetry": "B1", "area_percent_of_strongest": 3, "kinetic_energy_and_motion": "O 88%"}, {"frequency_cm-1": 477, "symmetry": "B2", "area_percent_of_strongest": "<1", "kinetic_energy_and_motion": "O 83%"}, {"frequency_cm-1": 487, "symmetry": "B3", "area_percent_of_strongest": 14, "kinetic_energy_and_motion": "O 95%"}, {"frequency_cm-1": 493, "symmetry": "A", "area_percent_of_strongest": 10, "kinetic_energy_and_motion": "O 83%"}, {"frequency_cm-1": 498, "symmetry": "B1", "area_percent_of_strongest": "<1", "kinetic_energy_and_motion": "O 70%, P 23%"}, {"frequency_cm-1": 519, "symmetry": "B3", "area_percent_of_strongest": 2, "kinetic_energy_and_motion": "O 68%, P 29%"}, {"frequency_cm-1": 520, "symmetry": "B2", "area_percent_of_strongest": "<1", "kinetic_energy_and_motion": "O 68%, P 30%"}, {"frequency_cm-1": 528, "symmetry": "A", "area_percent_of_strongest": 1, "kinetic_energy_and_motion": "O 75%, P 24%"}, {"frequency_cm-1": 529, "symmetry": "B2", "area_percent_of_strongest": "<1", "kinetic_energy_and_motion": "O 65%, P 28%"}, {"frequency_cm-1": 537, "symmetry": "B3", "area_percent_of_strongest": "<1", "kinetic_energy_and_motion": "O 76%, P 22%"}, {"frequency_cm-1": 549, "symmetry": "B1", "area_percent_of_strongest": "<1", "kinetic_energy_and_motion": "O 73%, P 25%"}, {"frequency_cm-1": 558, "symmetry": "B2", "area_percent_of_strongest": 3, "kinetic_energy_and_motion": "O 74%, P 23%"}, {"frequency_cm-1": 560, "symmetry": "B3", "area_percent_of_strongest": 7, "kinetic_energy_and_motion": "O 71%, P 21%"}, {"frequency_cm-1": 573, "symmetry": "A", "area_percent_of_strongest": 15, "kinetic_energy_and_motion": "O 70%, P 28%"}, {"frequency_cm-1": 574, "symmetry": "B1", "area_percent_of_strongest": 2, "kinetic_energy_and_motion": "O 69%, P 28%"}, {"frequency_cm-1": 628, "symmetry": "A", "area_percent_of_strongest": 11, "kinetic_energy_and_motion": "O 73%, P 26%"}, {"frequency_cm-1": 629, "symmetry": "B3", "area_percent_of_strongest": 1, "kinetic_energy_and_motion": "O 76%, P 22%"}, {"frequency_cm-1": 634, "symmetry": "B1", "area_percent_of_strongest": "<1", "kinetic_energy_and_motion": "O 71%, P 29%"}, {"frequency_cm-1": 636, "symmetry": "B2", "area_percent_of_strongest": "<1", "kinetic_energy_and_motion": "O 77%, P 22%"}, {"frequency_cm-1": 644, "symmetry": "A", "area_percent_of_strongest": 100, "kinetic_energy_and_motion": "O 62%, P 36%"}, {"frequency_cm-1": 655, "symmetry": "B1", "area_percent_of_strongest": "<1", "kinetic_energy_and_motion": "O 69%, P 29%"}, {"frequency_cm-1": 715, "symmetry": "A", "area_percent_of_strongest": 2, "kinetic_energy_and_motion": "P 58%, O 37%"}, {"frequency_cm-1": 717, "symmetry": "B1", "area_percent_of_strongest": "<1", "kinetic_energy_and_motion": "P 59%, O 38%"}, {"frequency_cm-1": 758, "symmetry": "B2", "area_percent_of_strongest": "<1", "kinetic_energy_and_motion": "P 39%, Si 35%, O 26%"}, {"frequency_cm-1": 758, "symmetry": "B3", "area_percent_of_strongest": "<1", "kinetic_energy_and_motion": "P 38%, Si 35%, O 27%"}, {"frequency_cm-1": 769, "symmetry": "B2", "area_percent_of_strongest": "<1", "kinetic_energy_and_motion": "P 35%, O 35%, Si 29%"}, {"frequency_cm-1": 770, "symmetry": "B3", "area_percent_of_strongest": "<1", "kinetic_energy_and_motion": "P 36%, O 34%, Si 30%"}, {"frequency_cm-1": 810, "symmetry": "A", "area_percent_of_strongest": 14, "kinetic_energy_and_motion": "P 35%, O 34%, Si 31%"}, {"frequency_cm-1": 811, "symmetry": "B1", "area_percent_of_strongest": 2, "kinetic_energy_and_motion": "O 35%, P 34%, Si 31%"}, {"frequency_cm-1": 973, "symmetry": "B2", "area_percent_of_strongest": "<1", "kinetic_energy_and_motion": "O 77%, P 18%; stretches P–O"}, {"frequency_cm-1": 1002, "symmetry": "B3", "area_percent_of_strongest": "<1", "kinetic_energy_and_motion": "O 78%, P 15%; stretches P–O"}, {"frequency_cm-1": 1007, "symmetry": "B2", "area_percent_of_strongest": "<1", "kinetic_energy_and_motion": "O 82%; stretches P–O"}, {"frequency_cm-1": 1013, "symmetry": "B3", "area_percent_of_strongest": 1, "kinetic_energy_and_motion": "O 68%, P 29%; stretches P–O"}, {"frequency_cm-1": 1013, "symmetry": "A", "area_percent_of_strongest": 9, "kinetic_energy_and_motion": "O 61%, P 39%; stretches P–O"}, {"frequency_cm-1": 1026, "symmetry": "B3", "area_percent_of_strongest": "<1", "kinetic_energy_and_motion": "O 69%, P 27%; stretches P–O"}, {"frequency_cm-1": 1028, "symmetry": "B1", "area_percent_of_strongest": "<1", "kinetic_energy_and_motion": "O 80%, P 19%; stretches P–O"}, {"frequency_cm-1": 1041, "symmetry": "A", "area_percent_of_strongest": 78, "kinetic_energy_and_motion": "O 78%, P 21%; stretches P–O"}, {"frequency_cm-1": 1059, "symmetry": "B2", "area_percent_of_strongest": 2, "kinetic_energy_and_motion": "O 69%, P 24%; stretches P–O"}, {"frequency_cm-1": 1060, "symmetry": "A", "area_percent_of_strongest": 45, "kinetic_energy_and_motion": "O 87%; stretches P–O"}, {"frequency_cm-1": 1063, "symmetry": "B1", "area_percent_of_strongest": "<1", "kinetic_energy_and_motion": "O 69%, P 29%; stretches P–O"}, {"frequency_cm-1": 1067, "symmetry": "B1", "area_percent_of_strongest": "<1", "kinetic_energy_and_motion": "O 76%, P 16%; stretches P–O"}, {"frequency_cm-1": 1068, "symmetry": "B2", "area_percent_of_strongest": "<1", "kinetic_energy_and_motion": "O 75%, P 17%; stretches P–O"}, {"frequency_cm-1": 1069, "symmetry": "B3", "area_percent_of_strongest": "<1", "kinetic_energy_and_motion": "O 84%; stretches P–O"}, {"frequency_cm-1": 1123, "symmetry": "B2", "area_percent_of_strongest": "<1", "kinetic_energy_and_motion": "O 67%, P 33%; stretches P–O"}, {"frequency_cm-1": 1145, "symmetry": "B3", "area_percent_of_strongest": 43, "kinetic_energy_and_motion": "O 60%, P 40%; stretches P–O"}, {"frequency_cm-1": 1145, "symmetry": "A", "area_percent_of_strongest": 83, "kinetic_energy_and_motion": "O 58%, P 42%; stretches P–O"}, {"frequency_cm-1": 1153, "symmetry": "B3", "area_percent_of_strongest": "<1", "kinetic_energy_and_motion": "O 87%; stretches P–O"}, {"frequency_cm-1": 1156, "symmetry": "B1", "area_percent_of_strongest": 1, "kinetic_energy_and_motion": "O 64%, P 35%; stretches P–O"}, {"frequency_cm-1": 1159, "symmetry": "B2", "area_percent_of_strongest": 1, "kinetic_energy_and_motion": "O 88%; stretches P–O"}, {"frequency_cm-1": 1164, "symmetry": "A", "area_percent_of_strongest": 14, "kinetic_energy_and_motion": "O 85%; stretches P–O"}, {"frequency_cm-1": 1165, "symmetry": "B1", "area_percent_of_strongest": "<1", "kinetic_energy_and_motion": "O 81%; stretches P–O"}, {"frequency_cm-1": 1169, "symmetry": "B2", "area_percent_of_strongest": "<1", "kinetic_energy_and_motion": "O 62%, P 38%; stretches P–O"}, {"frequency_cm-1": 1204, "symmetry": "A", "area_percent_of_strongest": 85, "kinetic_energy_and_motion": "O 68%, P 32%; stretches P–O"}, {"frequency_cm-1": 1208, "symmetry": "B1", "area_percent_of_strongest": "<1", "kinetic_energy_and_motion": "O 66%, P 33%; stretches P–O"}, {"frequency_cm-1": 1225, "symmetry": "B3", "area_percent_of_strongest": 36, "kinetic_energy_and_motion": "O 62%, P 36%; stretches P–O"}, {"frequency_cm-1": 1228, "symmetry": "B2", "area_percent_of_strongest": 2, "kinetic_energy_and_motion": "O 59%, P 41%; stretches P–O"}, {"frequency_cm-1": 1234, "symmetry": "A", "area_percent_of_strongest": 7, "kinetic_energy_and_motion": "O 59%, P 41%; stretches P–O"}, {"frequency_cm-1": 1235, "symmetry": "B1", "area_percent_of_strongest": 4, "kinetic_energy_and_motion": "O 60%, P 40%; stretches P–O"}, {"frequency_cm-1": 1239, "symmetry": "B3", "area_percent_of_strongest": 43, "kinetic_energy_and_motion": "O 64%, P 32%; stretches P–O"}], "optical_modes_by_where_symmetry_allows_them": {"Raman": "32A", "Raman and infrared": "31B1 + 33B2 + 33B3"}, "mean_electronic_permittivity": 2.51}, "ground_state": {"method": "r²SCAN", "program": "dft", "energy_above_hull_meV_per_atom": 11, "magnetic_order": "none"}, "notes_on_the_results": {"notes": ["Its lines under 50 cm⁻¹ aren't counted among the strongest, in the shares or in the efficiencies. They lie close to the laser's own line, and their areas go nearly as the inverse square of an unsure frequency. As calculated, and in percent of the strongest line above 50 cm⁻¹, those areas are 13 at 21 and 7 at 25 cm⁻¹.", "The line at 1204 cm⁻¹ is 85% as strong as the strongest, so a small error could make them change places.", "In the vibration at 644 cm⁻¹, with the largest move of an atom taken as 0.1 Å, the first-order changes of length include 0.00 to +0.06 Å for P–O (1.49 to 1.59 Å long, and changing most at 1.57), +0.05 to +0.08 Å for Si–O (1.62 Å long) and −0.08 to +0.02 Å for Y–O (2.21 to 2.49 Å long, and changing most at 2.21).", "For the three strongest lines above 50 cm⁻¹, the sites with at least 15% of the kinetic energy are: P2 (24%) and O7 (21%) in the A line at 644 cm⁻¹; O5 (36%) and P2 (27%) in the A line at 1204 cm⁻¹; O4 (46%) and P1 (42%) in the A line at 1145 cm⁻¹. An element's sites are numbered in the structure's order.", "Polar modes are given at their transverse frequencies, with only the Raman area that is scattered within about 15 cm⁻¹ of those. Their longitudinal and oblique waves scatter at other frequencies, up to 1319 cm⁻¹, and are left out of the lines, the total and the shares."]}, "run_times": {"this_property": ["r²SCAN DFPT Γ-point phonons, permittivity and Born charges with their ground state (44 atoms, 18 k-points, further k-points of its own for the field's response): 3.1 min on 16 vCPUs (AMD EPYC).", "r²SCAN DFPT Raman tensors and χ⁽²⁾ with their ground state (44 atoms, 9 k-points, 24-point k-mesh for the density and further k-points of its own for the field's response): 3.8 min on 16 vCPUs (Intel Xeon).", "Together these used 1.8 vCPU-hours."]}}